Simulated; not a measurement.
{"formula": "Ba6AsSe2I3", "space_group": "C2/m", "property": "band gap", "method": {"name": "HSE06, without phonons or spin–orbit coupling, but for the values that name the coupling", "program": "dft", "known_error": "In our tests HSE06 closed several narrow gaps, of up to 0.3 eV, and an optical one of 0.75 eV. A zero can also be false where the real crystal has a lower symmetry."}, "notes": ["The calculation keeps the crystal's symmetry, so it could miss a gap that needs orbitals or charges to order, or atoms to pair."], "structure": {"cell": {"a": 8.215, "b": 14.244, "c": 8.506, "beta": 108.78}, "sites": [["Ba", "4i", 0.2574, 0, 0.7843], ["Ba", "8j", 0.2361, 0.1646, 0.2148], ["As", "2a", 0, 0, 0], ["Se", "4g", 0, 0.3335, 0], ["I", "2d", 0, 0.5, 0.5], ["I", "4h", 0, 0.1676, 0.5]], "relaxed_in": "r²SCAN+rVV10", "starting_structure": "a calculated one from the Alexandria database"}, "values": {"band_gap_eV": 0.0, "band_gap_with_spin_orbit_eV": 0.0}, "ground_state": {"method": "r²SCAN+rVV10", "program": "dft", "energy_above_hull_meV_per_atom": 0, "band_gap_eV": 0.0, "band_gap_with_spin_orbit_eV": 0.0, "magnetic_order": "none"}, "notes_on_the_results": {"notes": ["When HSE06 is made self-consistent with spin–orbit coupling, there is still no gap."]}, "run_times": {"this_property": ["HSE06 single point with band energies (12 atoms, 36 k-points, bands at 8 k-points): 57 s on 32 vCPUs (Intel Xeon).", "r²SCAN+SOC single point with band energies (12 atoms, 4×4×4 k-mesh, with a search for the band edges over many further k-points): 22 s on 16 vCPUs (AMD EPYC).", "HSE06+SOC single point with band energies (12 atoms, 36 k-points, bands at 5 k-points): 6.5 min on 32 vCPUs (Intel Xeon).", "r²SCAN single point (12 atoms, 3×3×3 k-mesh): 27 s on 4 vCPUs (Intel Xeon).", "r²SCAN single point (12 atoms, 192 k-points): 23 s on 16 vCPUs (Intel Xeon).", "r²SCAN single point with band energies (12 atoms, 96 k-points, bands at 150 k-points): 43 s on 16 vCPUs (Intel Xeon).", "Together these used 4.4 vCPU-hours."]}}